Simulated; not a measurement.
{"formula": "RbCuPdSe5", "space_group": "P2_1/m", "property": "Seebeck coefficient against doping and temperature", "of": {"carriers": "holes"}, "method": {"name": "Boltzmann equation at a constant relaxation time, on r²SCAN's bands with spin–orbit coupling", "program": "The DFT code and BoltzTraP2 26.3.1", "known_error": "In our only tests with gaps over 1 eV in r²SCAN, on three oxides and TiCoSb, whose gaps reach 2.2 eV, it fell short of all 14 measured coefficients, typically by a third. Our checks add no k-points between the lines that a note describes, so a value can occasionally be off by several times what they show, above all where many bands cross near an edge, as in a supercell."}, "notes": ["Each mass is that of one parabolic band with as many holes and the same conductivity or Seebeck coefficient. Those are of the holes alone, and count the undoped crystal's own among them.", "The values without an axis are for grains of all orientations side by side. In so low a symmetry the axes are the conductivity's principal ones, which are found anew at each doping and temperature.", "While one sign of carrier conducts, the coefficient depends on how the relaxation time changes with energy, and not on its length. The second set of values has scattering in proportion to the density of states, which in doped crystals missed measurements by more, nearly always falling short, and sometimes had the wrong sign.", "The highest power factor is sought among the dopings of 10¹⁷ to 10²¹ per cm³ that give the coefficient the carriers' own sign, and leave the Fermi level within 0.5 eV of the gap.", "Doping only moves the Fermi level in the static crystal's bands, which is crude at 10²¹ per cm³. Phonon drag and polarons are left out, and whether the crystal can be so doped or so heated isn't calculated.", "The remaining notes are on the crystal's structure and ground state.", "r²SCAN puts Cu's and Ag's filled d levels too high, so such a compound's gap is typically 0.6 to 1.1 eV too narrow, and can close."], "caution": "Some of these results are doubtful; see the notes after them.", "values": {"net_doping_per_cm3": [1e+18, 1e+19, 1e+20, 1e+21], "seebeck_coefficient_microvolt_per_K": {"300 K": [637, 440, 249, 87], "600 K": [726, 528, 331, 143], "900 K": [469, 566, 374, 179]}, "seebeck_coefficient_with_scattering_by_density_of_states_microvolt_per_K": {"300 K": [555, 358, 172, 25], "600 K": [660, 462, 266, 88], "900 K": [194, 510, 324, 138]}, "seebeck_coefficient_by_axis_microvolt_per_K": {"best conducting": {"300 K": [613, 416, 225, 106], "600 K": [749, 550, 352, 155], "900 K": [572, 580, 385, 187]}, "second": {"300 K": [618, 488, 292, 71], "600 K": [711, 513, 317, 136], "900 K": [274, 558, 370, 181]}, "third": {"300 K": [686, 420, 229, 72], "600 K": [710, 511, 315, 130], "900 K": [588, 552, 356, 161]}}, "conductivity_over_relaxation_time_1e18_per_ohm_m_s": {"300 K": [0.021, 0.21, 2.1, 15], "600 K": [0.014, 0.14, 1.3, 11], "900 K": [0.014, 0.096, 0.94, 8.1]}, "conductivity_over_relaxation_time_by_axis_1e18_per_ohm_m_s": {"best conducting": {"300 K": [0.024, 0.24, 2.3, 21], "600 K": [0.017, 0.17, 1.7, 15], "900 K": [0.017, 0.13, 1.3, 11]}, "second": {"300 K": [0.02, 0.2, 2.1, 13], "600 K": [0.013, 0.13, 1.3, 9.4], "900 K": [0.015, 0.088, 0.85, 7.2]}, "third": {"300 K": [0.02, 0.2, 1.9, 11], "600 K": [0.011, 0.11, 1.0, 7.8], "900 K": [0.0093, 0.071, 0.69, 5.7]}}, "undoped_seebeck_coefficient_microvolt_per_K": {"600 K": -35, "900 K": -76}, "undoped_seebeck_coefficient_with_scattering_by_density_of_states_microvolt_per_K": {"600 K": -463, "900 K": -350}, "undoped_seebeck_coefficient_by_axis_microvolt_per_K": {"best conducting": {"600 K": -381, "900 K": -321}, "second": {"600 K": 138, "900 K": 116}, "third": {"600 K": 536, "900 K": 201}}, "undoped_conductivity_over_relaxation_time_1e18_per_ohm_m_s": {"600 K": 0.00018, "900 K": 0.011}, "undoped_conductivity_over_relaxation_time_by_axis_1e18_per_ohm_m_s": {"best conducting": {"600 K": 0.00025, "900 K": 0.015}, "second": {"600 K": 0.00019, "900 K": 0.011}, "third": {"600 K": 9.2e-05, "900 K": 0.0055}}, "undoped_carriers_of_each_sign_per_cm3": {"600 K": 6100000000000000.0, "900 K": 4.9e+17}, "fermi_level_below_the_valence_band_top_eV": {"300 K": [-0.12, -0.06, 0.0, 0.09], "600 K": [-0.32, -0.2, -0.08, 0.06], "900 K": [-0.53, -0.36, -0.18, 0.01]}, "conductivity_mass_in_electron_masses": {"300 K": [1.3, 1.3, 1.4, 1.8], "600 K": [2.1, 2.1, 2.1, 2.6], "900 K": [3.0, 3.0, 3.0, 3.5]}, "seebeck_mass_in_electron_masses": {"300 K": [3.0, 3.1, 3.1, 3.1], "600 K": [3.0, 3.0, 3.0, 2.9], "900 K": [2.8, 2.8, 2.8, 2.7]}, "highest_power_factor_over_relaxation_time_1e10_W_per_m_K2_s": {"300 K": 16, "600 K": 24, "900 K": 26}, "doping_at_that_power_factor_per_cm3": {"300 K": 3e+20, "600 K": 6e+20, "900 K": 9e+20}, "seebeck_coefficient_at_that_power_factor_microvolt_per_K": {"300 K": 157, "600 K": 185, "900 K": 192}, "gap_of_these_bands_eV": 1.13}, "structure": {"cell": {"a": 6.32, "b": 7.33, "c": 9.17, "beta": 102.49}, "sites": [["Rb", "2e", 0.2376, 0.25, 0.4496], ["Cu", "2e", 0.3942, 0.25, 0.8918], ["Pd", "2a", 0, 0, 0], ["Se", "2e", 0.5389, 0.25, 0.1538], ["Se", "2e", 0.7745, 0.25, 0.8645], ["Se", "2e", 0.788, 0.25, 0.6102], ["Se", "4f", 0.1937, 0.5094, 0.792]], "relaxed_in": "r²SCAN", "starting_structure": "a measured one from the Crystallography Open Database"}, "ground_state": {"method": "r²SCAN", "program": "dft", "energy_above_hull_meV_per_atom": 0, "magnetic_order": "none"}, "notes_on_the_results": {"notes": ["The undoped crystal's own electrons and holes change the coefficient by 10 μV/K or more up to 10¹⁸ per cm³ at 900 K, and the second set's often at heavier doping and lower temperature too. Those values hang on the gap, and on giving electrons and holes the same relaxation time. r²SCAN usually makes a gap too narrow.", "The bands have a gap of 1.13 eV, against a gap of 1.13 eV without spin–orbit coupling.", "Within 0.3 eV of their top, the valence bands have maxima at a point near k = (0.5, 0.4, 0) (2 valleys), at a point near k = (0.3, 0, 0.31) (2 valleys, 0.03 eV lower), at the zone-boundary point k = (0.5, 0, 0) (one valley, 0.10 eV lower), at the zone-boundary point k = (0, 0.5, 0.5) (one valley, shared by 2 bands, 0.14 eV lower) and further off at other points. Here k is in the reciprocal axes of the conventional cell. Valleys with a barrier of under 15 meV between them count as one. Where two bands cross, the interpolation can make the crossing look like a valley.", "The sums count the calculated bands' states within 1.2 eV of the band edges, with BoltzTraP2's limit on the Fermi function's argument (fd._FD_XMAX) set to 60. For the second set, our script finds the mean squared velocity at each energy in bins of 0.005 meV, on up to eight randomly shifted k-meshes.", "BoltzTraP2 interpolated the bands from 1,663 k-points that symmetry leaves distinct, and misses further points near the edges by about 1 meV. The crystal's lattice planes lie up to 9.0 Å apart, so each k-point near a band edge was put on a line of 16 across the zone, at right angles to those planes. As a check, the sums were repeated with lines of half as many, and with a Fourier series that is smoother from one line to the next, each time with other random shifts. That changes the given tables of Seebeck coefficients and conductivities by 2% or less, with a coefficient's size taken as at least 86 μV/K and at most 500.", "The undoped values hang on the gap, and the coefficient above all on the assumption that electrons and holes have the same relaxation time. At 600 K they hold only for a perfect crystal, since a real one's defects can outnumber so few carriers. At 300 K so few carriers cross the gap that they aren't given."]}, "run_times": {"this_property": ["r²SCAN+SOC single point with band energies, 3 runs (16 atoms, 24 k-points): from 38 s (bands at 12 k-points) to 3.2 min (bands at 158 k-points) on 16 vCPUs (Intel Xeon), summing to 4.7 min.", "r²SCAN+SOC single point with band energies, 10 runs (16 atoms, 24 k-points): from 2.8 min to 6.7 min (both of those: bands at 150 k-points) on 16 vCPUs (Intel Xeon), summing to 46 min.", "BoltzTraP2, band interpolation and Boltzmann transport, 3 runs (16 atoms, 16 bands): from 14 s (835 irreducible k-points) to 25 s (1,663 irreducible k-points) on 4 vCPUs (AMD EPYC), summing to 61 s.", "BoltzTraP2, band interpolation and search for valleys (16 atoms, 16 bands, 170 irreducible k-points): 3 s on 4 vCPUs (AMD EPYC).", "Together these used 14 vCPU-hours."]}}